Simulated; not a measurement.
{"formula": "LiAu3Sn4", "space_group": "P6_3mc", "property": "Mössbauer parameters", "of": {"nucleus": "197Au"}, "method": {"name": "r²SCAN", "program": "dft", "known_error": "Those of linear gold(I) were 11 to 38% too small, and those of square-planar gold(III) up to 1.9 mm/s off, most of all where the measured one is near zero."}, "notes": ["Spin–orbit coupling is left out, which can move the gradients at and beside Au and Sn. In our tests it moved some heavy elements' by next to nothing, and Bi's in Bi₂Se₃ by over half.", "The line was fitted to shifts from −1.47 to +2.45 mm/s, so one outside that range may be further off."], "structure": {"cell": {"a": 4.521, "c": 20.718}, "sites": [["Li", "2b", "1/3", "2/3", 0], ["Au", "2a", 0, 0, 0.0485], ["Au", "2b", "1/3", "2/3", 0.7283], ["Au", "2b", "1/3", "2/3", 0.8681], ["Sn", "2a", 0, 0, 0.1833], ["Sn", "2a", 0, 0, 0.4176], ["Sn", "2b", "1/3", "2/3", 0.3061], ["Sn", "2b", "1/3", "2/3", 0.5873]], "relaxed_in": "r²SCAN", "starting_structure": "a measured one from the Crystallography Open Database"}, "values": {"sites": {"Au1": {"isomer_shift_mm_per_s": null, "quadrupole_splitting_mm_per_s": -0.72, "Vzz_1e21_V_per_m2": -6.82, "asymmetry": 0, "Vzz_axis": "along c (towards a neighbouring Sn)"}, "Au2": {"isomer_shift_mm_per_s": null, "quadrupole_splitting_mm_per_s": -0.53, "Vzz_1e21_V_per_m2": -4.99, "asymmetry": 0, "Vzz_axis": "along c (along its bonds to Au and Sn)"}, "Au3": {"isomer_shift_mm_per_s": null, "quadrupole_splitting_mm_per_s": 0.15, "Vzz_1e21_V_per_m2": 1.37, "asymmetry": 0, "Vzz_axis": "along c (along its bonds to Au and Li)"}}}, "ground_state": {"method": "r²SCAN", "program": "dft", "energy_above_hull_meV_per_atom": 0, "magnetic_order": "none"}, "notes_on_the_results": {"notes": ["The parameters are for atoms at rest. Velocities are for the γ ray of 77.3 keV. The splitting has the sign of eQVzz, for the ground level's tabulated quadrupole moment Q of +547 mb (Stone, IAEA, INDC(NDS)-0833, 2021). A site's number counts its element's sites in the structure's order.", "At Au1 the isomer shift comes out as +4.04 mm/s.", "At Au2 the isomer shift comes out as +3.02 mm/s.", "At Au3 the isomer shift comes out as +3.40 mm/s.", "By Löwdin's projections in the DFT code, Au1's d orbitals hold 9.63 electrons, and dxy + dx²−y² − (dxz + dyz)/2 − dz² is +0.06, with z along the axis of Vzz; Au2's d orbitals hold 9.62 electrons, and dxy + dx²−y² − (dxz + dyz)/2 − dz² is 0.00, with z along the axis of Vzz; Au3's d orbitals hold 9.61 electrons, and dxy + dx²−y² − (dxz + dyz)/2 − dz² is −0.06, with z along the axis of Vzz. These counts move charge from anions to cations, so they compare only between sites with like neighbours, and to about 0.03 electron. A positive imbalance makes Vzz more positive, but uneven p orbitals, which aren't counted, often outweigh it.", "The isomer shift is against a source in Pt, from the density at the nucleus by a straight line that is fitted to the measured shifts of 12 sites. It misses those by nearly a fifth of their range, so the shift isn't given as a value."]}, "run_times": {"this_property": ["r²SCAN single point with electric field gradients (16 atoms, 588 k-points): 82 s on 4 vCPUs (Intel Xeon).", "r²SCAN single point with electric field gradients on a coarser k-mesh as a check (16 atoms, 363 k-points): 72 s on 4 vCPUs (Intel Xeon).", "r²SCAN single point (16 atoms, 363 k-points): 27 s on 16 vCPUs (AMD EPYC).", "Together these used 17 vCPU-minutes."]}}